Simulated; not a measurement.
{"material": "amorphous Si₂₇Ge₁₃Te₆₀", "family": "selector and phase-change alloys", "design": {"base": "Te", "second": "Si", "second_percent": 27, "third": "Ge", "third_percent": 13, "fourth": null, "fourth_percent": 0}, "nominal_atomic_percent": {"Ge": 13.0, "Si": 27.0, "Te": 60.0}, "method": "A learned potential (a NEP) cooled 6 melts of about 100 atoms (starting temperature 1200 K) at 0.7 K/ps, under 0.3 GPa, and another, PET-MAD, annealed them. r²SCAN+rVV10 then relaxed each glass's atoms and volume at 0 K. The melts were cooled under a load, which was chosen to bring six trial glasses near their measured densities. So fast a quench leaves more disorder than a real glass has, and the composition may really crystallise or unmix. VASP then calculated the cells in r²SCAN+rVV10 at one k-point, without spin. A cell counts as relaxed if no force is over 0.15 eV/Å. A learned potential proposes how the ions follow a strain or a field, and directions in which it slides are pinned. That can leave one cell's modulus a fifth too high. The moduli are Voigt's averages, an upper bound. Neighbours are counted within 0.4 Å of the sum of their covalent radii but not across four-membered rings, and their means are over the atoms. The mean bond length averages each kind of bond's median. The formation energy is from the elements' crystals and molecules, whose runs had their own cutoff and k-meshes, with no correction. The electrons' responses are plain r²SCAN's. The spectrum is of independent electrons on a finer mesh, with the empty bands raised by HSE06's shift. Tauc's line is fitted where α is 100,000 to 400,000 per cm. The index is at 1550 nm, from that spectrum alone. The index leaves out the defects' absorption, below the Tauc gap or under 0.25 eV in r²SCAN. A nearly gapless cell's index can be a fifth from the others'.", "check_against_measurements": {"summary": "Against measurements on chalcogenide films and glasses, this method's mean error, and its root-mean-square error in a change, were: density 3% low and 4% (32 cases, and 1 with no value); Young's modulus 14% low and 20% (32 cases); index 7% high and 11% (18 cases); dielectric constant κ 4% high and 24% (8 cases, and 2 with no value); Tauc gap 22% low and 29% (27 cases). Over amorphous materials of all sorts, they were 1% high and 2% for 50 bond lengths, and 1% high and 13% for 53 coordination numbers. Between like materials the Tauc gap did no better than predicting no change. There were too few cases to judge dielectric constant κ. No formation energy or thermal conductivity was compared.", "properties": {"density": {"bar": "met", "least_change_taken_as_resolved": "10%"}, "Young's modulus": {"bar": "missed, with an error in a change of 20%, against a bar of 13% and 44% for predicting no change", "least_change_taken_as_resolved": "22%"}, "refractive index": {"bar": "missed, with an error in a change of 11%, against a bar of 3.5% and 22% for predicting no change", "least_change_taken_as_resolved": "13%"}, "mean bond length": {"bar": "missed, with an error in a change of 2.7% among films, against a bar of 2% and 22% for predicting no change", "least_change_taken_as_resolved": "4%"}, "mean coordination number": {"bar": "missed, with an error in a change of 13% (15% among films), against a bar of 10% and 69% for predicting no change", "least_change_taken_as_resolved": "17%"}}, "failed": {"Tauc gap, between like materials": "an error in a change of 29%, against a bar of 9% and 24% for predicting no change"}}, "remarks": ["Tauc's line is fitted to the cells' mean r²SCAN spectrum of independent electrons, raised by that much, where α is 100,000 to 400,000 cm⁻¹."], "density_g_per_cm3": {"mean": 4.564, "standard_error": 0.042, "cells": 6}, "youngs_modulus_gpa": {"mean": 19.758, "standard_error": 1.054, "cells": 6}, "refractive_index": {"mean": 3.214, "standard_error": 0.031, "cells": 4}, "static_dielectric_constant": {"mean": 12.39, "standard_error": 0.376, "cells": 4}, "tauc_gap_ev": {"mean": 1.0, "standard_error": 0.045, "cells": 4}, "mean_coordination": {"mean": 2.797, "standard_error": 0.006, "cells": 6}, "mean_bond_length_angstrom": {"mean": 2.573, "standard_error": 0.005, "cells": 6}, "formation_energy_ev_per_atom": {"mean": 0.034, "standard_error": 0.003, "cells": 6}, "reuss_lower_bound_on_youngs_modulus_gpa": 17.677, "neighbours": {"Ge": {"Ge": {"number": 0.359, "median_distance_angstrom": 2.523}, "Si": {"number": 0.359, "median_distance_angstrom": 2.444}, "Te": {"number": 2.731, "median_distance_angstrom": 2.725}}, "Si": {"Ge": {"number": 0.173, "median_distance_angstrom": 2.444}, "Si": {"number": 0.753, "median_distance_angstrom": 2.364}, "Te": {"number": 3.074, "median_distance_angstrom": 2.532}}, "Te": {"Ge": {"number": 0.592, "median_distance_angstrom": 2.725}, "Si": {"number": 1.383, "median_distance_angstrom": 2.532}, "Te": {"number": 0.139, "median_distance_angstrom": 2.797}}}, "spectrum": {"note": "Near and below the gap it includes the defect states that so fast a quench leaves.", "photon_energy_ev": [0.5, 1.0, 1.5, 2.0, 2.5, 3.0, 3.5, 4.0], "epsilon_2": [0.027, 0.9, 2.818, 5.025, 7.1, 8.713, 9.739, 10.458]}, "notes_on_the_results": {"remarks": ["HSE06's highest filled and lowest empty levels at Γ, which may be a defect's, lie 0.67, 0.99, 0.96, 0.76 eV apart in the cells. It puts the six levels on each side of the gap 0.38 eV further apart, on average, than r²SCAN does.", "The cells' own indices are 3.223, 3.232, 3.274, 3.125, and those cells' mean density is 4.522 g/cm³."]}, "run_times": ["melt and quench on a learned NEP in LAMMPS, and an anneal on PET-MAD-S 1.6, 6 runs (100 atoms): 652 to 1,176 s each on 4 vCPUs (AMD EPYC, Intel Xeon).", "r²SCAN+rVV10 relaxation in VASP, 6 runs (100 atoms): 443 to 1,436 s each on 16 vCPUs (AMD EPYC, Intel Xeon).", "r²SCAN response to a field in VASP, 4 runs (100 atoms): 1,591 to 2,478 s each on 16 vCPUs (AMD EPYC, Intel Xeon).", "r²SCAN+rVV10 force constants in VASP, 4 runs (100 atoms): 317 to 738 s each on 16 vCPUs (AMD EPYC, Intel Xeon).", "r²SCAN+rVV10 elastic constants in VASP, 6 runs (100 atoms): 763 to 1,508 s each on 16 vCPUs (AMD EPYC, Intel Xeon).", "HSE06 levels in VASP, 4 runs (100 atoms): 114 to 139 s each on 16 vCPUs (AMD EPYC).", "r²SCAN optical spectrum in VASP, 4 runs (100 atoms): 470 to 736 s each on 16 vCPUs (AMD EPYC, Intel Xeon)."]}